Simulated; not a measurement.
{"formula": "Tl3Pb2BiSe6", "space_group": "C2/m", "property": "electric field gradients and quadrupole couplings", "method": {"name": "r²SCAN+rVV10", "program": "dft", "known_error": "In our tests on 74 crystals, 83 quadrupole couplings of various elements lay typically 10% from the measured ones, and within 25% four times in five, though small ones can be far off."}, "notes": ["The gradients are for atoms at rest. Vzz is the tensor's principal value of largest size. A coupling is the size of eQVzz/h, for the isotope's tabulated quadrupole moment Q (Stone, IAEA, INDC(NDS)-0833, 2021, and for Bi arXiv:2503.19488). A site's number counts its element's sites in the structure's order. The gradients are calculated with harder PAW data than usual, which can change the gradients at elements other than Bi by about a tenth.", "Spin–orbit coupling is left out, which can move the gradients at and beside Tl, Pb and Bi. In our tests it moved some heavy elements' by next to nothing, and Bi's in Bi₂Se₃ by over half."], "caution": "Some of these results are doubtful; see the notes after them.", "structure": {"cell": {"a": 7.443, "b": 12.851, "c": 7.524, "beta": 109.19}, "sites": [["Tl", "2a", 0, 0, 0], ["Tl", "4g", 0, 0.3312, 0], ["Pb", "4h", 0, 0.1658, 0.5], ["Bi", "2d", 0, 0.5, 0.5], ["Se", "4i", 0.2559, 0, 0.7409], ["Se", "8j", 0.2413, 0.337, 0.7364]], "relaxed_in": "r²SCAN+rVV10", "starting_structure": "a calculated one from the Alexandria database"}, "values": {"sites": {"Tl1": {"Vzz_1e21_V_per_m2": 5.68, "asymmetry": 0.86}, "Tl2": {"Vzz_1e21_V_per_m2": -3.35, "asymmetry": 0.0}, "Pb": {"Vzz_1e21_V_per_m2": 2.31, "asymmetry": 0.41}, "Bi": {"Vzz_1e21_V_per_m2": 2.18, "asymmetry": 0.4, "Vzz_axis": "at 75° to its shortest bond (to Se)", "isotope": "209Bi", "quadrupole_coupling_size_MHz": 22.2, "highest_NQR_line_MHz": 3.65}, "Se1": {"Vzz_1e21_V_per_m2": 4.28, "asymmetry": 0.46}, "Se2": {"Vzz_1e21_V_per_m2": 5.06, "asymmetry": 0.25}}}, "ground_state": {"method": "r²SCAN+rVV10", "program": "dft", "energy_above_hull_meV_per_atom": 36, "magnetic_order": "none"}, "notes_on_the_results": {"notes": ["At Bi, a coarser mesh of k-points changes the gradient by 11%.", "By Löwdin's projections, Bi's p orbital along the axis of Vzz holds 0.77 electrons, and the two across it 0.78 each on average. These counts move charge from anions to cations, so they compare only between sites with like neighbours, and to about 0.03 electron. In our tests an imbalance of under 0.2 electron followed the gradient poorly.", "At Tl1, Tl2, Pb, Se1 and Se2, a coarser mesh of k-points may change the gradient by up to a quarter, or by 0.04 × 10²¹ V/m² where it is small.", "Where the asymmetry is near 1, Vzz's sign and axis say little."]}, "run_times": {"this_property": ["r²SCAN+rVV10 single point with electric field gradients, 2 runs (12 atoms, 800 eV cutoff): 60 s (256 k-points) and 2.7 min (576 k-points) on 16 vCPUs (Intel Xeon).", "r²SCAN+rVV10 single point (12 atoms, 256 k-points): 36 s on 16 vCPUs (Intel Xeon).", "Together these used 69 vCPU-minutes."]}}